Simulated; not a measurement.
{"series": "Displacing an atom X, bonded to 4 A, in crystals AX of the zinc blende structure, with the kick's direction fixed (about 3° off [1 1 0], 33° from pointing at a bonded neighbour)", "what_changes": "the crystal", "about": "These values are gathered from the members' own records, and the series may have further members that aren't given here. A pair of members is compared in the methods that have both. The methods disagree on it if two put it in opposite orders, each by more than any stated margin, and it's otherwise too close to tell if one is within that margin. Signs are counted likewise. A percentage is null where the mean size is within the margin. Agreement between methods doesn't show that they're right.", "quantities": [{"quantity": "the threshold displacement energy for any lasting damage, in eV", "methods_and_checks": ["Molecular dynamics in r²SCAN, in VASP, from rest, in cells of about 140 to 200 atoms. The damage may be among any of the crystal's elements, and not only the struck one. In tetrahedral semiconductors this method passed its check against measurements. It sets r²SCAN's least threshold for a vacancy and an interstitial, over 10 to 16 directions, against one study's least threshold for each atom, as measured by irradiation with electrons: Si in Si, 10.4 against 12.9 eV (−19%, Loferski and Rappaport, Phys. Rev. 111, 432 (1958)); Ge in Ge, 9.52 against 14.5 eV (−34%, Loferski and Rappaport, Phys. Rev. 111, 432 (1958)); C in diamond, 31.1 against 35 eV (−11%, Phys. Rev. B 14, 3690 (1976)); C in SiC (3C), 18 against 21 eV (−14%, Limoge, C. R. Physique 9, 370 (2008)); As in GaAs, 10.4 against 10 eV (+4%, Barry et al., IEEE Trans. Nucl. Sci. 37, 1726 (1990)); P in InP, 10.4 against 8 eV (+30%, Massarani and Bourgoin, Phys. Rev. B 34, 2470 (1986)); Ga in GaN, 23.7 against 19 eV (+25%, IEEE Trans. Nucl. Sci. (2002)). The median error is 19%, against a pass mark of 25%. Of the 13 pairs whose measured values differ by a factor of 1.5 or more, 11 are in the right order, against a mark of 80%, and the error in their log ratios is 32% of those ratios' size, against a mark of 50%. Our rule for an empty site was changed after InP's first results had been seen. That is 7 of the 14 atoms that were planned, and the rest were left out for their cost and their little use in chips. Indium in InP wasn't among them, as its two measurements disagree (3 to 4 eV, and 6.7), but our 10.4 eV is at least 55% over both, and with 6.7 the pairs' order would just miss its mark. Our damage may be among any element and has to last only a picosecond or less, whereas a measurement is put down to one element, and sees only defects that last far longer."], "members": [{"member": "As in AlAs", "note": "The site that is emptied is one of Al.", "r²SCAN": 31.1}, {"member": "As in GaAs", "r²SCAN": 26.0}, {"member": "C in SiC", "note": "At 24.8 eV a site of C is filled only by an atom of Si that is 0.60 bonds from it, and could also be called empty, so the threshold for a vacancy may rest on our rule for an empty site.", "r²SCAN": 23.7}, {"member": "Ge in SiGe", "note": "This ordered crystal stands in for the alloy in chips, which is random. At 27.1 eV the damage is inferred and wasn't seen, since its chain of replacements ran right across the periodic cell into the image of its own vacancy.", "r²SCAN": 26.0}, {"member": "N in BN", "r²SCAN": 28.4}, {"member": "P in GaP", "r²SCAN": 15.0}, {"member": "P in InP", "note": "At 15.7 eV the total energy drifted by -0.5 eV, or 3% of the kick.", "r²SCAN": 16.4}, {"member": "Sb in AlSb", "r²SCAN": 19.7}, {"member": "Sb in GaSb", "note": "The site that is emptied is one of Ga.", "r²SCAN": 15.0}]}, {"quantity": "the threshold displacement energy for a vacancy and an interstitial, in eV", "methods_and_checks": ["Molecular dynamics in r²SCAN, in VASP, from rest, in cells of about 140 to 200 atoms. The damage may be among any of the crystal's elements, and not only the struck one. In tetrahedral semiconductors this method passed its check against measurements. It sets r²SCAN's least threshold for a vacancy and an interstitial, over 10 to 16 directions, against one study's least threshold for each atom, as measured by irradiation with electrons: Si in Si, 10.4 against 12.9 eV (−19%, Loferski and Rappaport, Phys. Rev. 111, 432 (1958)); Ge in Ge, 9.52 against 14.5 eV (−34%, Loferski and Rappaport, Phys. Rev. 111, 432 (1958)); C in diamond, 31.1 against 35 eV (−11%, Phys. Rev. B 14, 3690 (1976)); C in SiC (3C), 18 against 21 eV (−14%, Limoge, C. R. Physique 9, 370 (2008)); As in GaAs, 10.4 against 10 eV (+4%, Barry et al., IEEE Trans. Nucl. Sci. 37, 1726 (1990)); P in InP, 10.4 against 8 eV (+30%, Massarani and Bourgoin, Phys. Rev. B 34, 2470 (1986)); Ga in GaN, 23.7 against 19 eV (+25%, IEEE Trans. Nucl. Sci. (2002)). The median error is 19%, against a pass mark of 25%. Of the 13 pairs whose measured values differ by a factor of 1.5 or more, 11 are in the right order, against a mark of 80%, and the error in their log ratios is 32% of those ratios' size, against a mark of 50%. Our rule for an empty site was changed after InP's first results had been seen. That is 7 of the 14 atoms that were planned, and the rest were left out for their cost and their little use in chips. Indium in InP wasn't among them, as its two measurements disagree (3 to 4 eV, and 6.7), but our 10.4 eV is at least 55% over both, and with 6.7 the pairs' order would just miss its mark. Our damage may be among any element and has to last only a picosecond or less, whereas a measurement is put down to one element, and sees only defects that last far longer."], "members": [{"member": "As in AlAs", "note": "The site that is emptied is one of Al.", "r²SCAN": 31.1}, {"member": "As in GaAs", "r²SCAN": 26.0}, {"member": "C in SiC", "note": "At 24.8 eV a site of C is filled only by an atom of Si that is 0.60 bonds from it, and could also be called empty, so the threshold for a vacancy may rest on our rule for an empty site.", "r²SCAN": 26.0}, {"member": "Ge in SiGe", "note": "This ordered crystal stands in for the alloy in chips, which is random. At 27.1 eV the damage is inferred and wasn't seen, since its chain of replacements ran right across the periodic cell into the image of its own vacancy.", "r²SCAN": 26.0}, {"member": "N in BN", "r²SCAN": 28.4}, {"member": "P in GaP", "r²SCAN": 18.0}, {"member": "P in InP", "note": "At 15.7 eV the total energy drifted by -0.5 eV, or 3% of the kick.", "r²SCAN": 16.4}, {"member": "Sb in AlSb", "r²SCAN": 26.0}, {"member": "Sb in GaSb", "note": "The site that is emptied is one of Ga.", "r²SCAN": 15.0}]}, {"quantity": "the energy stored in the relaxed damage that the weakest damaging kick leaves, in eV", "methods_and_checks": ["Single points in VASP, without spin, on the damage that r²SCAN's molecular dynamics left, relaxed in r²SCAN. The members' damage may be of different kinds. These energies haven't been checked against measurements."], "members": [{"member": "As in AlAs", "note": "The site that is emptied is one of Al.", "r²SCAN": 5.79, "PBEsol": 4.95, "RPBE": 5.06, "HSE06": 5.85}, {"member": "As in GaAs", "r²SCAN": 8.78, "PBEsol": 7.11, "RPBE": 7.09, "HSE06": 8.94}, {"member": "C in SiC", "note": "At 24.8 eV a site of C is filled only by an atom of Si that is 0.60 bonds from it, and could also be called empty, so the threshold for a vacancy may rest on our rule for an empty site.", "r²SCAN": 7.7, "PBEsol": 6.8, "RPBE": 7.03, "HSE06": 7.55}, {"member": "N in BN", "r²SCAN": 14.58, "PBEsol": 13.91, "RPBE": 14.32, "HSE06": 14.46}, {"member": "P in GaP", "r²SCAN": 4.31, "PBEsol": 3.74, "RPBE": 3.9, "HSE06": 4.34}, {"member": "P in InP", "note": "At 15.7 eV the total energy drifted by -0.5 eV, or 3% of the kick.", "r²SCAN": 5.38, "PBEsol": 4.72, "RPBE": 4.7, "HSE06": 5.52}, {"member": "Sb in AlSb", "r²SCAN": 3.75, "PBEsol": 3.21, "RPBE": 3.33, "HSE06": 3.84}, {"member": "Sb in GaSb", "note": "The site that is emptied is one of Ga.", "r²SCAN": 3.77, "PBEsol": 2.85, "RPBE": 2.81, "HSE06": 4.35}], "agreement": {"margin": 0.2, "all methods": {"on_each_member's_sign": {"agree": 8, "disagree": 0}, "on_each_pair's_order": {"agree": 25, "disagree": 1, "too_close_to_tell": 2}}, "PBEsol against r²SCAN": {"on_each_member's_sign": {"agree": 8, "disagree": 0}, "on_each_pair's_order": {"agree": 27, "disagree": 0, "too_close_to_tell": 1}, "mean_difference": -0.846, "mean_absolute_difference_as_percent_of_the_mean_size": 12.5, "mean_absolute_difference_in_changes_between_members_as_percent_of_their_mean_size": 9.5}, "RPBE against r²SCAN": {"on_each_member's_sign": {"agree": 8, "disagree": 0}, "on_each_pair's_order": {"agree": 26, "disagree": 0, "too_close_to_tell": 2}, "mean_difference": -0.727, "mean_absolute_difference_as_percent_of_the_mean_size": 10.8, "mean_absolute_difference_in_changes_between_members_as_percent_of_their_mean_size": 12.3}, "HSE06 against r²SCAN": {"on_each_member's_sign": {"agree": 8, "disagree": 0}, "on_each_pair's_order": {"agree": 26, "disagree": 0, "too_close_to_tell": 2}, "mean_difference": 0.0987, "mean_absolute_difference_as_percent_of_the_mean_size": 2.5, "mean_absolute_difference_in_changes_between_members_as_percent_of_their_mean_size": 6.2}}}]}